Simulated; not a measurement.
{"formula": "Fr3RbNa2Bi2", "space_group": "P3m1", "property": "refractive index and optical absorption", "method": {"name": "r²SCAN+rVV10 by independent particles, moved to HSE06's gap, without excitons, local fields, phonons or spin–orbit coupling", "program": "dft", "known_error": "In our test on PbTe, whose gap spin–orbit coupling nearly closes, this method falsely made it a solar cell of 28% efficiency."}, "notes": ["If p, d or f levels of Bi form a band edge, spin–orbit coupling mixes them, which can brighten a weak or forbidden transition, though not one that parity forbids, and can shrink the spread between polarisations.", "The remaining notes are on the crystal's structure and ground state.", "Nearly all the compounds of Fr from which the hull is built are copies of like elements' compounds, so a missing competing phase is likelier than usual.", "Without spin–orbit coupling, the gap in r²SCAN+rVV10 of a compound of Pb, Bi or Po can be far wider than the real one, as it is in PbTe and Bi₂Te₃.", "With spin–orbit coupling a gap in r²SCAN+rVV10 is usually too narrow, so it needn't be nearer the real one than the gap without."], "caution": "Some of these results are doubtful; see the notes after them.", "structure": {"cell": {"a": 5.85, "c": 12.823}, "sites": [["Fr", "1a", 0, 0, 0], ["Fr", "1a", 0, 0, 0.3289], ["Fr", "1b", "1/3", "2/3", 0.5103], ["Rb", "1b", "1/3", "2/3", 0.8301], ["Na", "1c", "2/3", "1/3", 0.1627], ["Na", "1c", "2/3", "1/3", 0.6815], ["Bi", "1a", 0, 0, 0.6781], ["Bi", "1b", "1/3", "2/3", 0.1633]], "relaxed_in": "r²SCAN+rVV10", "starting_structure": "a guess, made by putting other elements into another crystal's structure, with its cell estimated from like compounds, by learned potentials and a fit to DFT's volumes"}, "values": {"refractive_index_at_long_wavelengths": 2.97, "electronic_permittivity": 8.84, "refractive_index_at_589_nm": 2.7, "refractive_index_at_589_nm_by_polarisation": {"across c": 2.55, "along c": 3.0}, "birefringence_at_long_wavelengths": 0.214, "birefringence_at_589_nm": 0.455, "abbe_number": null, "onset_of_direct_absorption_at_1_per_μm_eV": 0.57, "onset_above_band_gap_eV": 0.28, "onset_of_direct_absorption_at_10_per_μm_eV": 1.66, "direct_absorption_at_589_nm_per_μm": 36, "efficiency_of_an_ideal_solar_cell_0.5_μm_thick_by_direct_absorption_percent": 4.0}, "ground_state": {"method": "r²SCAN+rVV10", "program": "dft", "energy_above_hull_meV_per_atom": 8, "magnetic_order": "none"}, "notes_on_the_results": {"notes": ["Spin–orbit coupling takes much of HSE06's gap, so this spectrum, which lacks it, may be far from the real one.", "Every transition is moved up by 0.10 eV, which makes the least direct gap 0.29 eV, as in HSE06. That is also its band gap.", "The transition across r²SCAN+rVV10's least direct gap, at Γ, is forbidden or nearly so: its Kane energy 2|p|²/m is under 0.01 eV. The first transition at that point whose mean Kane energy is 1 eV or more lies 0.22 eV higher.", "Some polarisation reaches 1 per μm at 0.54 eV, and at 0.74 eV all of them do, a spread of 0.20 eV. By axis, it is first reached at 0.54 eV across c and 0.74 eV along c.", "Up to 7 eV, the mean ε₂, smoothed by 0.1 eV, has peaks of 9.4 at 1.9 eV, 10 at 2.9 eV and 8.3 at 3.5 eV.", "Light of 589 nm lies above the direct gap, so the index there is the real part of a complex one, which we haven't tested and which can change fast with the wavelength. The mean index doesn't rise from 656 nm to 486, where it is 3.07 and 3.05, so it has no Abbe number.", "Sunlight (AM1.5G) offers 69.0 mA/cm² above the band gap of 0.29 eV, of which a film 500 nm thick on a mirror, with no reflection at its front, absorbs 63.5. With only the radiative loss of a perfect absorber with that gap, a film's efficiency would be 4.0%.", "Spin–orbit coupling, which is left out, leaves little or no band gap, and may move the onsets too. A solar cell's efficiency could be far from this one.", "The onsets share the error of HSE06's gap. In our tests on 27 semiconductors to which it gave under 1 eV, HSE06 missed the measured gap by 0.2 eV on average.", "The remaining notes are on the crystal's structure and ground state.", "Spin–orbit coupling takes the ground state's density of states at the Fermi level from 0.00 to 0.04 per eV per atom."]}, "run_times": {"this_property": ["HSE06 single point with band energies, 3 runs (8 atoms, 75 k-points): from 53 s (bands at 4 k-points) to 67 s (bands at 5 k-points) on 32 vCPUs (Intel Xeon), summing to 2.9 min.", "r²SCAN+rVV10 single point with independent-particle optics, 2 runs (8 atoms, 108 k-points): 89 s (1 k-point for the optics, 13 empty bands) and 22 min (63 empty bands, k·p interpolation between the k-points) on 4 vCPUs (Intel Xeon).", "Together these used 3.1 vCPU-hours."]}}